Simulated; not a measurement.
{"formula": "ScF3", "space_group": "R-3c", "property": "refractive index and optical absorption", "method": {"name": "r²SCAN by independent particles, moved to HSE06's gap, without excitons, local fields, phonons or spin–orbit coupling", "program": "dft", "known_error": "In our tests on 54 crystals with direct gaps over 1.2 eV, it missed the refractive index measured below the gap by 3% on average, while Abbe numbers were about a quarter too high, and absorption near the edge was often only half the measured."}, "notes": ["The onsets rest on HSE06's gap, which is too narrow in such halides, and leave out excitons, which lower a real edge and so take back part of that error. In our tests on five, that gap lay from 1.5 eV under the measured edge of absorption to 0.3 above it.", "The remaining notes are on the crystal's structure and ground state.", "The gap of a halide in r²SCAN is typically 25 to 35% too narrow, by our tests."], "structure": {"cell": {"a": 5.622, "c": 13.968}, "sites": [["Sc", "6b", 0, 0, 0], ["F", "18e", 0.4516, 0, 0.25]], "relaxed_in": "r²SCAN", "starting_structure": "a calculated one from the Materials Project"}, "values": {"refractive_index_at_long_wavelengths": 1.43, "electronic_permittivity": 2.04, "refractive_index_at_589_nm": 1.44, "refractive_index_at_589_nm_by_polarisation": {"across c": 1.43, "along c": 1.44}, "birefringence_at_long_wavelengths": 0.001, "birefringence_at_589_nm": 0.001, "abbe_number": 76, "onset_of_direct_absorption_at_1_per_μm_eV": 9.3, "onset_above_band_gap_eV": 0.4, "onset_of_direct_absorption_at_10_per_μm_eV": 9.36, "direct_absorption_at_589_nm_per_μm": 0, "efficiency_of_an_ideal_solar_cell_0.5_μm_thick_by_direct_absorption_percent": 0.0}, "measured": ["Measured on ScF3 (Pm-3m): refractive index 1.401 (at 589 nm, only one index listed).", "Measured on ScF3 (Pm-3m): refractive index 1.401 (at 589 nm).", "Measured on ScF3 (Pm-3m): refractive index 1.4 (single crystal, refractometry at 589 nm)."], "ground_state": {"method": "r²SCAN", "program": "dft", "energy_above_hull_meV_per_atom": 0, "magnetic_order": "none"}, "notes_on_the_results": {"notes": ["Every transition is moved up by 1.82 eV, which makes the least direct gap 8.90 eV, as in HSE06. That is also its band gap.", "The transition across r²SCAN's least direct gap, at Γ, is forbidden or nearly so: its Kane energy 2|p|²/m is under 0.01 eV. The first transition at that point whose mean Kane energy is 1 eV or more lies 0.48 eV higher.", "Direct absorption that is under 1 per μm, but can still matter in a thick piece, begins at the least direct gap of 8.90 eV.", "Some polarisation reaches 1 per μm at 9.23 eV, and at 9.33 eV all of them do, a spread of 0.09 eV. By axis, it is first reached at 9.23 eV across c and 9.33 eV along c.", "Up to 16 eV, the mean ε₂, smoothed, has peaks of 3.5 at 10.1 eV, 1.8 at 11.7 eV and 3.9 at 12.5 eV."]}, "run_times": {"this_property": ["HSE06 single point with band energies (8 atoms, 50 k-points, bands at 2 k-points): 9 s on 16 vCPUs (AMD EPYC).", "r²SCAN single point with independent-particle optics, 2 runs (8 atoms, 5×5×5 k-mesh): 6 s (1 k-point for the optics, 30 empty bands) and 3.0 min (41 empty bands) on 4 vCPUs (AMD EPYC).", "Together these used 15 vCPU-minutes."]}}